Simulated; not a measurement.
{"formula": "BaMg(CO3)2", "space_group": "R-3c", "property": "elastic stiffness", "method": {"name": "r²SCAN, from the stresses under strains of about 1% with the atoms relaxed, at 0 K", "program": "dft", "known_error": "In our tests of r²SCAN on semiconductors and insulators without moments, the bulk modulus was typically 6% from the measured one (167 crystals), and the shear modulus 4%, mostly too high (57)."}, "notes": ["The constants are the independent ones, in Voigt's notation, with x along a and y in the plane of a and b.", "The first three moduli are a polycrystal's, as Hill's means of Reuss's and Voigt's bounds, and they give the sound speeds and the Debye temperature. The hydrostatic bulk modulus is a single crystal's, in the limit of zero pressure. The minimum conductivity is Cahill's estimate of what vibrations alone would carry in the same solid fully disordered, at high temperature, and isn't the crystal's.", "An elastically stable crystal can still have unstable vibrations.", "The remaining notes are on the crystal's structure and ground state.", "The gap in r²SCAN is typically 20 to 30% too narrow, by our tests."], "caution": "Some of these results are doubtful; see the notes after them.", "structure": {"cell": {"a": 5.025, "c": 33.489}, "sites": [["Ba", "6a", 0, 0, 0.25], ["Mg", "6b", 0, 0, 0], ["C", "12c", 0, 0, 0.1306], ["O", "36f", 0.0418, 0.4821, 0.2962]], "relaxed_in": "r²SCAN", "starting_structure": "a calculated one from the Materials Project"}, "values": {"bulk_modulus_GPa": 78.1, "shear_modulus_GPa": 29.1, "young_modulus_GPa": 77.7, "poisson_ratio": 0.33, "elastically_stable": true, "elastic_constants_GPa": {"C11": 190, "C12": 72.4, "C13": 48.3, "C33": 74.5, "C44": 13.8, "C14": -7.2}, "density_g_per_cm3": 3.83, "hydrostatic_bulk_modulus_GPa": 68.2, "bulk_modulus_bounds_GPa": [68.2, 88.0], "shear_modulus_bounds_GPa": [22.0, 36.3], "universal_anisotropy_index": 3.5, "bulk_over_shear_modulus": 2.68, "young_moduli_along_x_y_z_GPa": [142, 142, 56.7], "linear_compressibilities_along_x_y_z_per_TPa": [1.76, 1.76, 11.1], "longitudinal_sound_speed_km_per_s": 5.52, "transverse_sound_speed_km_per_s": 2.76, "mean_sound_speed_km_per_s": 3.09, "debye_temperature_K": 400, "minimum_lattice_thermal_conductivity_W_per_m_K": 1.2}, "measured": ["The measured bulk modulus is 66.2 GPa, at 298 K, by x-ray diffraction under pressure, on a single crystal (Pippinger et al., Physics and Chemistry of Minerals, 2014).", "A bulk modulus that is fitted to volumes under pressure depends on how fast the fit lets it rise with pressure, and can be off by several per cent. At room temperature it also tends to lie below its value at 0 K.", "Measured: bulk modulus 66.2 GPa (single crystal, single-crystal X-ray diffraction in a diamond-anvil cell).", "Measured on BaMg(CO3)2 (norsethite, R32): density 3.837 g/cm³ (single crystal, natural)."], "ground_state": {"method": "r²SCAN", "program": "dft", "energy_above_hull_meV_per_atom": 1, "magnetic_order": "none"}, "notes_on_the_results": {"notes": ["The crystal is so anisotropic that its polycrystal's shear modulus, and what follows from that, is only a rough guide.", "The remaining notes are on the crystal's structure and ground state.", "The crystal's relaxation began in space group C2/c with 20 atoms in the primitive cell, and ended within 0.03 Å of the higher symmetry of space group R-3c."]}, "run_times": {"this_property": ["r²SCAN relaxation in a fixed cell for the elastic constants, 9 runs (20 atoms, 100 k-points): from 9 s (1 step) to 40 s (7 steps) on 16 vCPUs (AMD EPYC), summing to 3.6 min."]}}